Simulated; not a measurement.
{"guest": "H", "face": "Mo(111)", "about": "H on the face and between the atoms under it. That bears on whether it gathers at the face of a growing film of Mo, or is buried in it. The face was cut from the crystal with a = 3.15 Å.", "coverage": "1 H atom in the cell, or 1.9 on each nm²", "method": "Plane-wave PAW DFT in VASP 6.6.1, with its usual datasets at 450 eV. rev-vdW-DF2 made the structures, from the proposals of the learned potential PET-MAD. RPBE, BEEF-vdW and r²SCAN+rVV10 are single points on those, with all lengths scaled to each one's own lattice. The face is an ideal one, in a small cell with no other defect, and energies are electronic unless they say otherwise. The slab is Mo36, 9.7 Å thick with its lowest 9 atoms held, in a cell of 0.52 nm² by 23.5 Å. Its k-mesh is 3×3 for structures and 5×5 for energies, which are extrapolated from a Gaussian smearing of 0.2 eV, and have a dipole correction. The slab's runs have no spin, and each state was tested for a magnet from one start in rev-vdW-DF2. As the clean slab relaxed, an atom moved by 0.34 Å from the ideal cut. Against rev-vdW-DF2's, lengths are +0.9% in RPBE, +0.6% in BEEF-vdW, +0.0% in r²SCAN+rVV10. A depth is measured from the surface that a ball of radius 4 Å traces as it rolls over the film's nuclei. An atom is on the face where that is negative, shallow down to 2.15 Å, and deep from there to 4.3 Å.", "search": "PET-MAD relaxed 158 starts of the atom, on the face and under it, and found 7 minima that leave the other atoms on their sites. DFT relaxed the lowest few of each zone, and also started in up to three shallow holes where PET-MAD has no minimum. A zone's state is the lowest that ended there. Any structure in which whole planes of the film had slid was set aside, even if lower, since these values are for the unfaulted film. PET-MAD then tried 6 bands between near minima, and 48 pushes of the atom. A top is the highest saddle that DFT converged on the lowest route that was found between two states, and was followed down on both sides. A route may begin at any site on the face whose depth is less than −0.8 Å, since moves along the face are taken to be easier. A lower state or route may exist, and a hop this near the face needn't have the bulk's barrier.", "known_errors": ["Our check against measurements, mostly quoted ones, had only lone atoms in pure metals, with no halogen and only two on a lattice site. It added the interstitials' zero-point energies. For the deepest H's energy against the enthalpy of solution in the bulk, in 14 cases (H), rev-vdW-DF2 was off by a mean 0.11 eV (24% of their mean size), and by 21% in the changes between them, which met our mark. The first figure is 42% in RPBE, 52% in BEEF-vdW and 23% in r²SCAN+rVV10. For the face's state against the deepest, beside the enthalpy of segregation, in 15 cases (C, S, Si and H), rev-vdW-DF2 was off by a mean 0.29 eV (23% of their mean size), and by 56% in the changes between them, which missed our mark. The first figure is 25% in RPBE, 25% in BEEF-vdW and 30% in r²SCAN+rVV10. Those on a lattice site were off by 0.70 eV (50%) and 0.75 eV (79%), against measurements that we had marked beforehand as weak.", "For the barriers against measured ones, most of which are of diffusion in the bulk and were set beside the inner hop's, in 15 cases (C, H, N and O), rev-vdW-DF2 was off by a mean 0.24 eV (18% of their mean size), and by 34% in the changes between them, which missed our mark. The first figure is 17% in RPBE, 19% in BEEF-vdW and 19% in r²SCAN+rVV10.", "In random samples, the differences between a case's states and tops moved by a mean 0.01 eV (1% of their mean size) and at most 0.10 eV, in 174 cases, with two more k-points each way in rev-vdW-DF2. Lone atoms' formation energies then moved by a mean 0.01 eV (1% of their mean size) and at most 0.14 eV, in 171 cases. The Bader charges' grid wasn't tested.", "Our DFT code, a second code with its own datasets, differed on the energies between states and tops by a mean 0.02 eV (1% of their mean size) and at most 0.14 eV, in 122 cases, and in r²SCAN+rVV10 by a mean 0.02 eV (1% of their mean size) and at most 0.15 eV, in 122 cases. It didn't repeat the formation energies.", "On lattice sites, a larger slab moved those differences in rev-vdW-DF2 by a mean 0.11 eV (13% of their mean size) and at most 0.53 eV, in 18 cases, and the formation energies by a mean 0.09 eV (5% of their mean size) and at most 0.59 eV, in 20 cases.", "Between the atoms, a larger slab moved those differences in rev-vdW-DF2 by a mean 0.08 eV (4% of their mean size) and at most 0.37 eV, in 9 cases, and the formation energies by a mean 0.05 eV (4% of their mean size) and at most 0.20 eV, in 9 cases.", "With three times the starts, on the same potential, 1 of 119 states and 1 of 15 tops were new or over 0.05 eV lower."], "states": {"on the face": {"formation_energy_eV": {"from": "½ H2, in the gas", "rev-vdW-DF2": -0.58, "RPBE": -0.48, "BEEF-vdW": -0.47, "r²SCAN+rVV10": -0.7, "range": "0.23 eV, 41% of their mean size", "signs": "agree"}, "in_rev-vdW-DF2": {"depth_Å": -1.61, "height_over_the_clean_face's_outermost_atoms_Å": 1.01, "nearest_neighbours_Å": {"Mo": [1.88, 1.96]}, "bader_charge_e": -0.43, "largest_move_of_a_film_atom_Å": 0.05, "strain_energy_of_the_film_without_its_guests_on_the_structures_mesh_eV": 0.06, "wavenumbers_cm-1": "281 966 1314", "it_and_its_neighbours_Å": "H 0.00 0.00 1.01; Mo -0.82 0.00 -0.68; Mo 1.70 0.00 0.04"}}, "shallow": {"formation_energy_eV": {"from": "½ H2, in the gas", "rev-vdW-DF2": 0.5, "RPBE": 0.62, "BEEF-vdW": 0.68, "r²SCAN+rVV10": 0.45, "range": "0.23 eV, 41% of their mean size", "signs": "agree"}, "energy_over_that_on_the_face_eV": {"rev-vdW-DF2": 1.09, "RPBE": 1.1, "BEEF-vdW": 1.15, "r²SCAN+rVV10": 1.15, "range": "0.06 eV, 5% of their mean size", "signs": "agree"}, "in_rev-vdW-DF2": {"depth_Å": 1.97, "height_over_the_clean_face's_outermost_atoms_Å": -2.79, "nearest_neighbours_Å": {"Mo": [1.83, 1.84, 1.88, 1.88]}, "bader_charge_e": -0.46, "largest_move_of_a_film_atom_Å": 0.17, "strain_energy_of_the_film_without_its_guests_on_the_structures_mesh_eV": 0.19, "wavenumbers_cm-1": "971 1332 1462", "it_and_its_neighbours_Å": "H 0.00 0.00 -2.79; Mo -0.94 0.47 -4.30; Mo -0.98 0.49 -1.31; Mo 0.38 -1.80 -2.42; Mo 1.73 0.47 -3.36"}}, "deep": {"formation_energy_eV": {"from": "½ H2, in the gas", "rev-vdW-DF2": 0.49, "RPBE": 0.59, "BEEF-vdW": 0.64, "r²SCAN+rVV10": 0.43, "range": "0.21 eV, 39% of their mean size", "signs": "agree"}, "energy_over_that_on_the_face_eV": {"rev-vdW-DF2": 1.08, "RPBE": 1.07, "BEEF-vdW": 1.11, "r²SCAN+rVV10": 1.12, "range": "0.05 eV, 5% of their mean size", "signs": "agree"}, "in_rev-vdW-DF2": {"depth_Å": 4.0, "height_over_the_clean_face's_outermost_atoms_Å": -4.7, "nearest_neighbours_Å": {"Mo": [1.84, 1.84, 1.84, 1.85]}, "bader_charge_e": -0.49, "largest_move_of_a_film_atom_Å": 0.11, "strain_energy_of_the_film_without_its_guests_on_the_structures_mesh_eV": 0.2, "wavenumbers_cm-1": "1012 1472 1501", "it_and_its_neighbours_Å": "H 0.00 0.00 -4.70; Mo -0.99 0.57 -3.25; Mo 0.34 -1.75 -4.23; Mo 1.68 0.57 -5.20; Mo -0.99 0.57 -6.15"}}}, "barriers": {"rates": "By transition-state theory for one atom, at kT/h over the highest in free energy of the top and the two states, with no tunnelling or count of equivalent paths. Only that atom vibrates, harmonically and as in rev-vdW-DF2, with modes under 50 cm⁻¹ raised to that. At a top it has the two modes across its own motion.", "°C": [200, 300, 400], "from the face to the shallow state": {"route": "PET-MAD's route has 2 saddles, of which DFT tried the highest 2.", "inward": {"barrier_eV": {"rev-vdW-DF2": 1.47, "RPBE": 1.47, "BEEF-vdW": 1.51, "r²SCAN+rVV10": 1.54, "range": "0.07 eV, 5% of their mean size"}, "rev-vdW-DF2_zero_point_change_to_the_top_eV": 0.04, "rev-vdW-DF2_prefactor_at_300_°C_per_s": "5.5e+12", "log10_rate_constant_per_s": {"rev-vdW-DF2": [-3.4, -0.6, 1.4], "RPBE": [-3.4, -0.6, 1.4], "BEEF-vdW": [-3.9, -1.0, 1.1], "r²SCAN+rVV10": [-4.2, -1.2, 0.9], "range": [0.8, 0.6, 0.5]}}, "outward": {"barrier_eV": {"rev-vdW-DF2": 0.38, "RPBE": 0.38, "BEEF-vdW": 0.37, "r²SCAN+rVV10": 0.39, "range": "0.02 eV, 5% of their mean size"}, "rev-vdW-DF2_zero_point_change_to_the_top_eV": -0.03, "rev-vdW-DF2_prefactor_at_300_°C_per_s": "1.1e+13", "log10_rate_constant_per_s": {"rev-vdW-DF2": [9.2, 9.9, 10.4], "RPBE": [9.3, 10.0, 10.5], "BEEF-vdW": [9.4, 10.1, 10.6], "r²SCAN+rVV10": [9.1, 9.8, 10.4], "range": [0.3, 0.3, 0.2]}}, "top_in_rev-vdW-DF2": {"depth_Å": 0.94, "height_over_the_clean_face's_outermost_atoms_Å": -1.59, "nearest_neighbours_Å": {"Mo": [1.77, 1.79, 1.83, 2.14, 2.18]}, "bader_charge_e": -0.44, "largest_move_of_a_film_atom_Å": 0.21, "strain_energy_of_the_film_without_its_guests_on_the_structures_mesh_eV": 0.37, "wavenumbers_cm-1": "1338 1924", "it_and_its_neighbours_Å": "H 0.00 0.00 -1.59; Mo 1.16 0.92 -0.61; Mo -0.26 -1.50 -2.52; Mo -1.59 0.88 -1.43; Mo -0.24 -1.43 -0.02; Mo 1.05 0.81 -3.33"}, "minima_on_its_two_sides_in_rev-vdW-DF2": {"outer": {"is": "on the face", "depth_Å": -1.11, "eV_against_the_top_on_the_structures_mesh": -1.41}, "inner": {"is": "shallow", "depth_Å": 1.98, "eV_against_the_top_on_the_structures_mesh": -0.38}}}, "from the shallow state to the deep state": {"route": "PET-MAD's route has 2 saddles, of which DFT tried the highest 2.", "inward": {"barrier_eV": {"rev-vdW-DF2": 0.24, "RPBE": 0.22, "BEEF-vdW": 0.21, "r²SCAN+rVV10": 0.24, "range": "0.03 eV, 13% of their mean size"}, "rev-vdW-DF2_zero_point_change_to_the_top_eV": -0.03, "rev-vdW-DF2_prefactor_at_300_°C_per_s": "1.1e+13", "log10_rate_constant_per_s": {"rev-vdW-DF2": [10.7, 11.2, 11.5], "RPBE": [10.9, 11.3, 11.6], "BEEF-vdW": [11.0, 11.4, 11.7], "r²SCAN+rVV10": [10.7, 11.1, 11.5], "range": [0.3, 0.3, 0.2]}}, "outward": {"barrier_eV": {"rev-vdW-DF2": 0.25, "RPBE": 0.25, "BEEF-vdW": 0.25, "r²SCAN+rVV10": 0.27, "range": "0.02 eV, 8% of their mean size"}, "rev-vdW-DF2_zero_point_change_to_the_top_eV": -0.04, "rev-vdW-DF2_prefactor_at_300_°C_per_s": "1.1e+13", "log10_rate_constant_per_s": {"rev-vdW-DF2": [10.8, 11.2, 11.6], "RPBE": [10.8, 11.2, 11.5], "BEEF-vdW": [10.8, 11.2, 11.5], "r²SCAN+rVV10": [10.5, 11.0, 11.4], "range": [0.3, 0.2, 0.2]}}, "top_in_rev-vdW-DF2": {"depth_Å": 2.6, "height_over_the_clean_face's_outermost_atoms_Å": -3.33, "nearest_neighbours_Å": {"Mo": [1.76, 1.78, 1.83]}, "bader_charge_e": -0.47, "largest_move_of_a_film_atom_Å": 0.16, "strain_energy_of_the_film_without_its_guests_on_the_structures_mesh_eV": 0.27, "wavenumbers_cm-1": "1272 2030", "it_and_its_neighbours_Å": "H 0.00 0.00 -3.33; Mo -0.26 -1.42 -4.34; Mo 1.12 0.98 -2.35; Mo -1.57 0.94 -3.33"}, "minima_on_its_two_sides_in_rev-vdW-DF2": {"outer": {"is": "shallow", "depth_Å": 1.98, "eV_against_the_top_on_the_structures_mesh": -0.22}, "inner": {"is": "deep", "depth_Å": 3.15, "eV_against_the_top_on_the_structures_mesh": -0.2}}}}, "doubts": ["Some of these results are doubtful; see the notes after them."], "notes_on_the_results": {"doubts": ["The top before the shallow state may be a magnet, as its test with spin gave no usable energy."]}, "run_times": ["rev-vdW-DF2 single points on a crystal at several volumes in VASP (1 atoms): 353 s on 16 vCPUs (AMD EPYC).", "RPBE single points on a crystal at several volumes in VASP (1 atoms): 25 s on 16 vCPUs (AMD EPYC).", "BEEF-vdW single points on a crystal at several volumes in VASP (1 atoms): 420 s on 16 vCPUs (AMD EPYC).", "r²SCAN+rVV10 single points on a crystal at several volumes in VASP (1 atoms): 94 s on 16 vCPUs (AMD EPYC).", "a search with the learned potential PET-MAD, 6 runs (36 to 37 atoms): 13 to 216 s each on 16 vCPUs (AMD EPYC, Intel Xeon).", "rev-vdW-DF2 relaxation of a slab in VASP, with the learned potential PET-MAD choosing the steps, 10 runs (36 to 37 atoms): 427 to 1,559 s each on 16 vCPUs (AMD EPYC, Intel Xeon).", "rev-vdW-DF2 single point on a slab in VASP, with Bader's charges by critic2, 8 runs (36 to 37 atoms): 460 to 788 s each on 16 vCPUs (AMD EPYC, Intel Xeon).", "RPBE, BEEF-vdW and r²SCAN+rVV10 single points on a slab in VASP, 6 runs (36 to 37 atoms): 1,402 to 2,564 s each on 16 vCPUs (AMD EPYC, Intel Xeon).", "rev-vdW-DF2 test for spin in VASP (36 atoms): 1,509 s on 16 vCPUs (AMD EPYC).", "rev-vdW-DF2 test for spin, force constants of a guest, and single point without it in VASP, 5 runs (37 atoms): 1,929 to 7,850 s each on 16 vCPUs (AMD EPYC, Intel Xeon).", "rev-vdW-DF2 search for a saddle in VASP, with the learned potential PET-MAD choosing the steps, 4 runs (37 atoms): 705 to 2,115 s each on 16 vCPUs (AMD EPYC).", "rev-vdW-DF2 relaxations from a saddle's two sides in VASP, with the learned potential PET-MAD choosing the steps, 2 runs (37 atoms): 991 to 3,360 s each on 16 vCPUs (AMD EPYC).", "rev-vdW-DF2 band between two minima in VASP, with the learned potential PET-MAD choosing the steps (37 atoms): 9,450 s on 32 vCPUs (AMD EPYC).", "rev-vdW-DF2 relaxation of a molecule, and its single points in four functionals, in VASP (2 atoms): 132 s on 16 vCPUs (AMD EPYC)."]}